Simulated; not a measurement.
{"series": "The Rh–Sn system: Hall coefficients", "what_changes": "the structure, and the share of Sn where the formulas differ", "about": "These values are gathered from the members' own records, and the series may have further members that aren't given here. A pair of members is compared in the methods that have both. The methods disagree on it if two put it in opposite orders, each by more than any stated margin, and it's otherwise too close to tell if one is within that margin. Signs are counted likewise. A percentage is null where the mean size is within the margin. Agreement between methods doesn't show that they're right.", "quantities": [{"quantity": "the mean weak-field Hall coefficient at 295 K, for equal mean free paths, in 1e-10 m³/C", "methods_and_checks": ["Plane-wave PAW DFT, on perfect crystals at zero pressure, some of which may really be disordered, or stable only at another pressure or temperature. The main method is r²SCAN. Every method takes the main one's 0 K lattice. The transport is semiclassical, and the scattering isn't calculated: all states are assumed to have equal paths. The mean is a third of the Hall tensor's trace, and is negative for electrons. Our Hall coefficients missed their lab check, which was fixed beforehand for equal paths. In 15 nonmagnetic compounds at room temperature, two of them silicides and none an aluminide, the main method's differed from the measured ones by a median 59%, with one sign wrong, and 5 of 14 elements' signs were wrong too. For equal times the compounds' differed by 57%, with no sign wrong. With the phonons' own scattering they differed by 39%, with no sign wrong, in the 14 that gave a value. Most of the measurements are of films or were read off figures, and three doubtful ones were left out. Other studies of three of our worst misses, which we looked for only afterwards, differ from those used by up to tenfold and lie nearer to ours, so these figures may overstate our errors up to twofold."], "members": [{"member": "RhSn (P2_13)", "note": "The mean Hall coefficient's sign depends on the scattering: r²SCAN's for equal paths is the opposite of that for the phonons' own scattering in r²SCAN, and so may be wrong.", "r²SCAN": 23.0, "PBEsol": 22.7, "LAK": 22.9, "HSE06": 28.3, "r²SCAN with spin–orbit coupling": 24.2}, {"member": "RhSn2 (Cmce)", "note": "In r²SCAN its ρλ differs 4.5-fold between directions, so a polycrystal's Hall coefficient can lie far from this mean.", "r²SCAN": 6.5, "PBEsol": 5.65, "LAK": 4.59, "HSE06": 6.78, "r²SCAN with spin–orbit coupling": 5.95}, {"member": "RhSn2 (I4/mcm)", "note": "In HSE06 the program warned of a possible lower state, with a gap or unpaired spins, though true metals can get that warning too. None was searched for. In r²SCAN its bands' parts of the mean Hall coefficient for equal paths nearly cancel, so unequal scattering could change even its sign.", "r²SCAN": 1.7, "PBEsol": 0.631, "LAK": 1.41, "HSE06": 1.99, "r²SCAN with spin–orbit coupling": 1.65}, {"member": "RhSn4 (I4_1/acd)", "note": "In HSE06 the program warned of a possible lower state, with a gap or unpaired spins, though true metals can get that warning too. None was searched for. For a field along at least one axis, the Hall coefficient's sign depends on the scattering. In r²SCAN its bands' parts of the mean Hall coefficient for equal paths nearly cancel, so unequal scattering could change even its sign.", "r²SCAN": 0.89, "PBEsol": 1.55, "LAK": 0.825, "HSE06": 0.87, "r²SCAN with spin–orbit coupling": 0.242}], "agreement": {"margin": 0.05, "all methods": {"on_each_member's_sign": {"agree": 4, "disagree": 0}, "on_each_pair's_order": {"agree": 5, "disagree": 1}}, "PBEsol against r²SCAN": {"on_each_member's_sign": {"agree": 4, "disagree": 0}, "on_each_pair's_order": {"agree": 5, "disagree": 1}, "mean_difference": -0.39, "mean_absolute_difference_as_percent_of_the_mean_size": 9.0, "mean_absolute_difference_in_changes_between_members_as_percent_of_their_mean_size": 8.1}, "LAK against r²SCAN": {"on_each_member's_sign": {"agree": 4, "disagree": 0}, "on_each_pair's_order": {"agree": 6, "disagree": 0}, "mean_difference": -0.591, "mean_absolute_difference_as_percent_of_the_mean_size": 7.4, "mean_absolute_difference_in_changes_between_members_as_percent_of_their_mean_size": 8.0}, "HSE06 against r²SCAN": {"on_each_member's_sign": {"agree": 4, "disagree": 0}, "on_each_pair's_order": {"agree": 6, "disagree": 0}, "mean_difference": 1.46, "mean_absolute_difference_as_percent_of_the_mean_size": 18.4, "mean_absolute_difference_in_changes_between_members_as_percent_of_their_mean_size": 22.5}, "r²SCAN with spin–orbit coupling against r²SCAN": {"on_each_member's_sign": {"agree": 4, "disagree": 0}, "on_each_pair's_order": {"agree": 6, "disagree": 0}, "mean_difference": -0.012, "mean_absolute_difference_as_percent_of_the_mean_size": 7.6, "mean_absolute_difference_in_changes_between_members_as_percent_of_their_mean_size": 8.5}}}, {"quantity": "the mean weak-field Hall coefficient at 295 K, for equal relaxation times, in 1e-10 m³/C", "methods_and_checks": ["Plane-wave PAW DFT, on perfect crystals at zero pressure, some of which may really be disordered, or stable only at another pressure or temperature. The main method is r²SCAN. Every method takes the main one's 0 K lattice. The transport is semiclassical, and the scattering isn't calculated: all states are assumed to have equal times. The mean is a third of the Hall tensor's trace, and is negative for electrons. Our Hall coefficients missed their lab check, which was fixed beforehand for equal paths. In 15 nonmagnetic compounds at room temperature, two of them silicides and none an aluminide, the main method's differed from the measured ones by a median 59%, with one sign wrong, and 5 of 14 elements' signs were wrong too. For equal times the compounds' differed by 57%, with no sign wrong. With the phonons' own scattering they differed by 39%, with no sign wrong, in the 14 that gave a value. Most of the measurements are of films or were read off figures, and three doubtful ones were left out. Other studies of three of our worst misses, which we looked for only afterwards, differ from those used by up to tenfold and lie nearer to ours, so these figures may overstate our errors up to twofold."], "members": [{"member": "RhSn (P2_13)", "note": "The mean Hall coefficient's sign depends on the scattering: r²SCAN's for equal paths is the opposite of that for the phonons' own scattering in r²SCAN, and so may be wrong.", "r²SCAN": 11.5, "PBEsol": 12.7, "LAK": 7.13, "HSE06": 11.9, "r²SCAN with spin–orbit coupling": 11.5}, {"member": "RhSn2 (Cmce)", "note": "In r²SCAN its ρλ differs 4.5-fold between directions, so a polycrystal's Hall coefficient can lie far from this mean.", "r²SCAN": 3.76, "PBEsol": 3.4, "LAK": 2.27, "HSE06": 3.19, "r²SCAN with spin–orbit coupling": 2.95}, {"member": "RhSn2 (I4/mcm)", "note": "In HSE06 the program warned of a possible lower state, with a gap or unpaired spins, though true metals can get that warning too. None was searched for. In r²SCAN its bands' parts of the mean Hall coefficient for equal paths nearly cancel, so unequal scattering could change even its sign.", "r²SCAN": 2.54, "PBEsol": 1.58, "LAK": 2.57, "HSE06": 2.86, "r²SCAN with spin–orbit coupling": 2.47}, {"member": "RhSn4 (I4_1/acd)", "note": "In HSE06 the program warned of a possible lower state, with a gap or unpaired spins, though true metals can get that warning too. None was searched for. For a field along at least one axis, the Hall coefficient's sign depends on the scattering. In r²SCAN its bands' parts of the mean Hall coefficient for equal paths nearly cancel, so unequal scattering could change even its sign.", "r²SCAN": 4.29, "PBEsol": 2.55, "LAK": 5.17, "HSE06": 4.53, "r²SCAN with spin–orbit coupling": 4.21}], "agreement": {"margin": 0.05, "all methods": {"on_each_member's_sign": {"agree": 4, "disagree": 0}, "on_each_pair's_order": {"agree": 4, "disagree": 2}}, "PBEsol against r²SCAN": {"on_each_member's_sign": {"agree": 4, "disagree": 0}, "on_each_pair's_order": {"agree": 5, "disagree": 1}, "mean_difference": -0.465, "mean_absolute_difference_as_percent_of_the_mean_size": 19.3, "mean_absolute_difference_in_changes_between_members_as_percent_of_their_mean_size": 34.4}, "LAK against r²SCAN": {"on_each_member's_sign": {"agree": 4, "disagree": 0}, "on_each_pair's_order": {"agree": 5, "disagree": 1}, "mean_difference": -1.24, "mean_absolute_difference_as_percent_of_the_mean_size": 30.6, "mean_absolute_difference_in_changes_between_members_as_percent_of_their_mean_size": 63.0}, "HSE06 against r²SCAN": {"on_each_member's_sign": {"agree": 4, "disagree": 0}, "on_each_pair's_order": {"agree": 6, "disagree": 0}, "mean_difference": 0.0975, "mean_absolute_difference_as_percent_of_the_mean_size": 6.9, "mean_absolute_difference_in_changes_between_members_as_percent_of_their_mean_size": 10.9}, "r²SCAN with spin–orbit coupling against r²SCAN": {"on_each_member's_sign": {"agree": 4, "disagree": 0}, "on_each_pair's_order": {"agree": 6, "disagree": 0}, "mean_difference": -0.24, "mean_absolute_difference_as_percent_of_the_mean_size": 4.3, "mean_absolute_difference_in_changes_between_members_as_percent_of_their_mean_size": 8.9}}}, {"quantity": "the mean weak-field Hall coefficient at 295 K, for the phonons' own scattering, in 1e-10 m³/C", "methods_and_checks": ["Plane-wave PAW DFT, on perfect crystals at zero pressure, some of which may really be disordered, or stable only at another pressure or temperature. The main method is r²SCAN. The linearised Boltzmann equation was solved at 295 K, at each functional's own 0 K lattice and without spin–orbit coupling, with harmonic phonons and their couplings from density-functional perturbation theory. It leaves out thermal expansion, anharmonicity, defects and all other scattering. The mean is a third of the Hall tensor's trace, and is negative for electrons. Our Hall coefficients missed their lab check, which was fixed beforehand for equal paths. In 15 nonmagnetic compounds at room temperature, two of them silicides and none an aluminide, the main method's differed from the measured ones by a median 59%, with one sign wrong, and 5 of 14 elements' signs were wrong too. For equal times the compounds' differed by 57%, with no sign wrong. With the phonons' own scattering they differed by 39%, with no sign wrong, in the 14 that gave a value. Most of the measurements are of films or were read off figures, and three doubtful ones were left out. Other studies of three of our worst misses, which we looked for only afterwards, differ from those used by up to tenfold and lie nearer to ours, so these figures may overstate our errors up to twofold."], "members": [{"member": "RhSn (P2_13)", "note": "In r²SCAN the program puts the Hall tensor's numerical error at over 5%.", "r²SCAN": -1.1}, {"member": "RhSn2 (I4/mcm)", "note": "In HSE06 the program warned of a possible lower state, with a gap or unpaired spins, though true metals can get that warning too. None was searched for.", "r²SCAN": 2.8}]}, {"quantity": "the transverse magnetoresistance at 295 K, in 10 T and for a path of 10 nm, in %", "methods_and_checks": ["Plane-wave PAW DFT, on perfect crystals at zero pressure, some of which may really be disordered, or stable only at another pressure or temperature. The main method is r²SCAN. Every method takes the main one's 0 K lattice. The transport is semiclassical, and the scattering isn't calculated: all states are assumed to have equal paths. It's a mean over three axes at right angles, and has no lab check."], "members": [{"member": "RhSn (P2_13)", "r²SCAN": 2.3, "PBEsol": 2.3, "LAK": 2.3, "HSE06": 2.6, "r²SCAN with spin–orbit coupling": 3.1}, {"member": "RhSn2 (Cmce)", "r²SCAN": 4.0, "PBEsol": 3.8, "LAK": 4.6, "HSE06": 4.1, "r²SCAN with spin–orbit coupling": 4.0}, {"member": "RhSn2 (I4/mcm)", "note": "In HSE06 the program warned of a possible lower state, with a gap or unpaired spins, though true metals can get that warning too. None was searched for.", "r²SCAN": 2.3, "PBEsol": 2.6, "LAK": 2.0, "HSE06": 2.0, "r²SCAN with spin–orbit coupling": 2.0}, {"member": "RhSn4 (I4_1/acd)", "note": "In HSE06 the program warned of a possible lower state, with a gap or unpaired spins, though true metals can get that warning too. None was searched for.", "r²SCAN": 7.1, "PBEsol": 8.1, "LAK": 5.4, "HSE06": 6.2, "r²SCAN with spin–orbit coupling": 5.7}], "agreement": {"margin": 0.01, "all methods": {"on_each_member's_sign": {"agree": 4, "disagree": 0}, "on_each_pair's_order": {"agree": 5, "disagree": 1}}, "PBEsol against r²SCAN": {"on_each_member's_sign": {"agree": 4, "disagree": 0}, "on_each_pair's_order": {"agree": 5, "disagree": 0, "too_close_to_tell": 1}, "mean_difference": 0.275, "mean_absolute_difference_as_percent_of_the_mean_size": 9.6, "mean_absolute_difference_in_changes_between_members_as_percent_of_their_mean_size": 24.2}, "LAK against r²SCAN": {"on_each_member's_sign": {"agree": 4, "disagree": 0}, "on_each_pair's_order": {"agree": 5, "disagree": 0, "too_close_to_tell": 1}, "mean_difference": -0.35, "mean_absolute_difference_as_percent_of_the_mean_size": 16.6, "mean_absolute_difference_in_changes_between_members_as_percent_of_their_mean_size": 44.7}, "HSE06 against r²SCAN": {"on_each_member's_sign": {"agree": 4, "disagree": 0}, "on_each_pair's_order": {"agree": 5, "disagree": 0, "too_close_to_tell": 1}, "mean_difference": -0.2, "mean_absolute_difference_as_percent_of_the_mean_size": 10.2, "mean_absolute_difference_in_changes_between_members_as_percent_of_their_mean_size": 24.8}, "r²SCAN with spin–orbit coupling against r²SCAN": {"on_each_member's_sign": {"agree": 4, "disagree": 0}, "on_each_pair's_order": {"agree": 5, "disagree": 0, "too_close_to_tell": 1}, "mean_difference": -0.225, "mean_absolute_difference_as_percent_of_the_mean_size": 15.9, "mean_absolute_difference_in_changes_between_members_as_percent_of_their_mean_size": 42.9}}}]}